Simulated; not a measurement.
{"material": "amorphous SiO₂/largely crystalline HfO₂ with an oxide layer of 50% Ga and 50% Sc", "family": "dipole layers between amorphous silica and largely crystalline hafnia", "design": {"dopant": "Ga", "codopant": "Sc", "share": 50}, "added_cations_1e14_per_cm2": {"Ga": 3.63, "Sc": 3.63}, "method": "Learned potentials made this structure. NEP89 quenched the two films, and PET-MAD relaxed them, and then, with every mass set to 25 u, melted the middle of the stack at 5000 K, held it at 3200 K for 4.5 ps, cooled it to 1400 K in 9 ps and then to 100 K, and relaxed it. r²SCAN at 500 eV (PAW, Γ point, dipole correction) then relaxed it for up to 12 steps, towards 0.12 eV/Å. Atoms tagged 0 stayed where the potentials put them, and those tagged 2 moved as one body. The undoped stacks' and crystalline oxides' values were calculated beforehand in the DFT code, with the same PAW files. A threshold shift is the vacuum step of a blank, which is the same stack with a layer of HfO₂, less this stack's.", "check_against_measurements": "This method missed its check: for six elements, differences between mean shifts were 0.32 V off, where 0.25 was allowed and predicting no change gives 0.44. That supports a large change's direction, and not its size. The other quantities are unchecked. No measured shift was compared for Ga. Measured with Sc alone, in other stacks: −0.05 V for a whole film of its oxide, with fixed charge taken out (Adachi et al., ECS Transactions 11(4), 157, 2007).", "limits": "There is no silicon channel, gate metal or fixed charge, and the layer was put at the interface by hand. The potentials have no explicit long-range electrostatics. PET-MAD's energies favour large dipoles more than r²SCAN's do, so it probably exaggerates differences between layers. The slab's free faces can set its gap. The melt's height is fixed by an assumed volume for each oxide, which the added thickness mostly repeats.", "note": "This is one small glass. Its step scatters from glass to glass by 0.6 to 1.2 V, depending on the layer, so only the mean of many is a prediction. A state's shares are as the DFT code divides it among the atoms, and another division would give other shares.", "zero_of_the_shifts": "The blank only adds HfO₂ to HfO₂, which should shift nothing, yet its vacuum step lies 0.26 ± 0.05 V from that of the stack with no layer, for an unknown cause. So the zero of these shifts is unsure by about that much, and those from the blank were mostly more negative than the measured ones. This layer's mean shift is negative from the blank and positive from the stack with no layer, so the calculation doesn't show which way it moves a threshold.", "threshold_shift_of_all_cells_V": {"mean": -0.052, "standard_error": 0.061, "cells": 126, "mean_from_the_stack_with_no_layer": 0.207}, "r2SCAN": {"vacuum_step_hafnia_less_silica_eV": 0.305, "slab_gap_eV": 3.164, "highest_filled_state_shares": {"Si": 0.0, "O": 0.96, "Hf": 0.04, "Sc": 0.0, "Ga": 0.0}, "lowest_empty_state_shares": {"Si": 0.21, "O": 0.57, "Hf": 0.06, "Sc": 0.04, "Ga": 0.14}, "threshold_shift_V": -1.572, "largest_force_left_eV_per_angstrom": 0.111, "dopants": {"Ga": {"effective_coordination_number": 3.82, "oxygen_bond_angstrom": 1.852, "share_of_its_oxygens_on_Si": 0.36, "share_of_its_oxygens_on_Hf": 0.64}, "Sc": {"effective_coordination_number": 4.78, "oxygen_bond_angstrom": 2.096, "share_of_its_oxygens_on_Si": 0.39, "share_of_its_oxygens_on_Hf": 0.67}}, "Si_O_Si_bridges": 44, "oxygens_on_one_Si": 9, "O_O_bonds": 0}, "structure_from_the_learned_potentials": {"cell_angstrom": [10.5, 10.5, 29.0], "elements": "Si O Si O O O O O O Si O O Si O O O Si O O O Si O O O Si O O O O O Si O Si Si Si Si Si Si O O O O O Si Si O O O Si O O Si O Si Si O O Si O Si O O O O Si O O O O O Si O O O O Hf O O O O Hf O O Hf O Hf Hf O O O O O Hf O Hf O Hf O Hf Hf Hf O Hf O Hf O Hf O Hf O O Hf O O Hf O Hf O O O O O O Hf Hf Hf Hf O O O O Hf O O O O O O O O O Hf O O Sc O O O O O O Sc O Ga O Ga Sc Ga O Ga O O O Sc", "tags": "11010110011110111000000011111010111100011100100100101001100110111001000112222112122212121111211211121212221122211211221112111221122222221111221211111111111111111111", "positions_angstrom": [[9.528, 2.996, 13.348], [1.565, 9.633, 12.764], [9.562, 9.841, 6.616], [9.407, 6.532, 12.414], [8.583, 8.67, 6.008], [10.364, 2.451, 12.065], [1.056, 2.843, 9.828], [3.155, 3.699, 8.172], [9.185, 4.072, 5.912], [3.364, 4.816, 11.518], [5.107, 8.7, 9.151], [0.549, 0.397, 10.57], [6.757, 8.149, 9.815], [2.905, 9.26, 7.904], [2.662, 9.23, 10.487], [6.586, 2.634, 10.608], [3.624, 9.051, 9.262], [1.441, 1.63, 7.607], [7.373, 2.01, 6.091], [2.531, 6.176, 7.621], [7.741, 3.559, 6.543], [5.068, 5.57, 7.901], [2.299, 7.861, 5.681], [6.284, 1.317, 8.363], [1.192, 9.567, 11.196], [3.565, 2.925, 14.345], [8.217, 7.461, 10.345], [5.604, 2.851, 13.038], [5.897, 8.949, 12.848], [8.574, 0.166, 7.633], [7.123, 9.761, 12.109], [7.752, 3.458, 8.198], [5.341, 7.207, 12.416], [7.415, 2.271, 9.264], [6.902, 2.375, 12.176], [10.425, 1.906, 10.551], [7.122, 0.737, 7.106], [2.515, 6.272, 6.004], [0.587, 4.054, 7.627], [3.788, 7.729, 12.878], [7.188, 0.82, 12.532], [3.43, 5.463, 10.032], [2.121, 0.061, 5.703], [1.067, 1.28, 6.038], [9.976, 6.043, 13.811], [4.037, 5.784, 5.527], [10.129, 0.573, 5.704], [0.168, 8.339, 10.981], [3.575, 5.255, 8.456], [0.416, 9.106, 7.128], [8.04, 3.35, 12.746], [7.108, 8.424, 6.707], [10.12, 4.45, 13.818], [5.492, 5.781, 6.341], [1.964, 9.177, 6.578], [6.954, 9.66, 10.511], [8.55, 9.006, 12.497], [1.657, 3.068, 8.343], [7.347, 8.009, 8.267], [3.998, 2.309, 12.906], [5.832, 7.216, 10.881], [6.373, 9.893, 6.548], [4.668, 5.445, 12.327], [3.465, 3.196, 11.628], [9.203, 7.846, 11.497], [0.985, 2.749, 5.329], [1.237, 5.369, 5.456], [8.923, 1.863, 9.86], [6.233, 7.219, 6.075], [6.572, 4.59, 6.015], [0.334, 4.105, 6.026], [6.357, 6.572, 13.57], [6.209, 5.49, 15.865], [2.36, 8.215, 21.85], [0.597, 3.281, 23.666], [4.109, 7.101, 22.137], [5.854, 5.694, 21.652], [0.572, 1.508, 19.919], [1.878, 1.24, 17.027], [7.613, 0.474, 23.602], [5.897, 1.123, 19.272], [4.105, 3.285, 23.664], [0.603, 0.472, 23.608], [4.102, 1.85, 22.139], [7.553, 7.093, 20.025], [0.609, 7.098, 22.144], [9.388, 7.285, 19.266], [7.601, 3.284, 23.662], [1.829, 9.712, 18.726], [8.857, 5.855, 17.869], [2.317, 3.349, 18.803], [5.034, 8.157, 15.335], [9.351, 4.434, 23.239], [0.66, 4.779, 16.285], [4.332, 4.035, 18.93], [2.347, 0.438, 21.654], [9.359, 0.579, 19.486], [6.542, 7.781, 17.251], [8.386, 0.97, 15.99], [2.351, 4.433, 23.239], [2.403, 1.253, 19.082], [5.853, 2.966, 21.844], [5.492, 9.743, 16.872], [4.101, 5.725, 23.605], [0.599, 1.848, 22.137], [4.115, 8.533, 23.665], [0.879, 9.921, 16.846], [4.137, 2.066, 20.011], [5.854, 4.435, 23.233], [7.608, 8.534, 23.663], [5.859, 8.218, 21.842], [5.799, 7.651, 19.291], [2.789, 6.02, 17.861], [9.352, 5.694, 21.658], [2.344, 7.728, 18.952], [3.647, 5.777, 14.958], [9.362, 9.686, 23.235], [9.362, 8.216, 21.85], [10.004, 9.692, 15.34], [4.272, 0.822, 17.872], [9.158, 9.193, 19.11], [0.614, 8.53, 23.671], [0.854, 7.004, 14.119], [7.039, 7.682, 15.216], [4.505, 6.557, 16.662], [7.604, 1.85, 22.133], [5.862, 9.683, 23.234], [5.798, 9.604, 19.134], [3.971, 7.313, 20.064], [5.856, 0.441, 21.652], [7.6, 5.726, 23.611], [7.609, 7.101, 22.138], [4.105, 0.474, 23.607], [2.35, 2.962, 21.854], [9.357, 0.44, 21.647], [2.345, 5.69, 21.656], [5.4, 5.716, 18.407], [7.271, 9.652, 15.445], [4.026, 8.272, 17.689], [9.758, 0.718, 17.443], [0.603, 5.723, 23.616], [2.36, 9.683, 23.239], [6.026, 3.158, 18.549], [9.351, 2.968, 21.845], [3.613, 1.828, 16.131], [3.886, 0.746, 12.69], [7.797, 2.892, 16.332], [6.884, 0.651, 17.464], [3.891, 3.801, 16.931], [2.065, 5.352, 12.289], [2.175, 9.332, 15.348], [3.903, 9.622, 13.878], [9.414, 1.86, 14.462], [0.715, 8.975, 14.217], [0.442, 7.772, 17.444], [10.19, 6.251, 16.63], [7.244, 4.387, 17.338], [2.039, 4.384, 17.289], [0.718, 7.073, 19.992], [2.605, 6.454, 13.608], [4.621, 0.308, 15.346], [7.737, 1.596, 19.969], [9.05, 6.595, 15.085], [5.269, 4.731, 14.203]]}, "structure_after_r2SCAN": {"cell_angstrom": [10.5, 10.5, 29.0], "elements": "Si O Si O O O O O O Si O O Si O O O Si O O O Si O O O Si O O O O O Si O Si Si Si Si Si Si O O O O O Si Si O O O Si O O Si O Si Si O O Si O Si O O O O Si O O O O O Si O O O O Hf O O O O Hf O O Hf O Hf Hf O O O O O Hf O Hf O Hf O Hf Hf Hf O Hf O Hf O Hf O Hf O O Hf O O Hf O Hf O O O O O O Hf Hf Hf Hf O O O O Hf O O O O O O O O O Hf O O Sc O O O O O O Sc O Ga O Ga Sc Ga O Ga O O O Sc", "tags": "11010110011110111000000011111010111100011100100100101001100110111001000112222112122212121111211211121212221122211211221112111221122222221111221211111111111111111111", "positions_angstrom": [[9.66, 3.143, 13.34], [1.525, 9.788, 12.734], [9.562, 9.841, 6.616], [9.54, 6.688, 12.479], [8.583, 8.67, 6.008], [10.447, 2.538, 12.052], [1.081, 2.886, 9.827], [3.155, 3.699, 8.172], [9.185, 4.072, 5.912], [3.488, 4.964, 11.576], [5.154, 8.836, 9.156], [0.551, 0.455, 10.518], [6.829, 8.245, 9.828], [2.905, 9.26, 7.904], [2.708, 9.37, 10.481], [6.633, 2.718, 10.612], [3.662, 9.14, 9.26], [1.441, 1.63, 7.607], [7.373, 2.01, 6.091], [2.531, 6.176, 7.621], [7.741, 3.559, 6.543], [5.068, 5.57, 7.901], [2.299, 7.861, 5.681], [6.284, 1.317, 8.363], [1.219, 9.655, 11.178], [3.801, 3.16, 14.45], [8.279, 7.535, 10.37], [5.759, 3.003, 13.066], [6.044, 9.12, 12.834], [8.574, 0.166, 7.633], [7.263, 9.906, 12.073], [7.752, 3.458, 8.198], [5.471, 7.387, 12.462], [7.426, 2.284, 9.275], [7.027, 2.518, 12.178], [10.446, 1.961, 10.555], [7.122, 0.737, 7.106], [2.515, 6.272, 6.004], [0.587, 4.054, 7.627], [3.942, 7.915, 12.968], [7.337, 0.962, 12.496], [3.49, 5.487, 10.036], [2.121, 0.061, 5.703], [1.067, 1.28, 6.038], [10.165, 6.195, 13.854], [4.037, 5.784, 5.527], [10.129, 0.573, 5.704], [0.254, 8.392, 10.896], [3.575, 5.255, 8.456], [0.416, 9.106, 7.128], [8.177, 3.499, 12.718], [7.108, 8.424, 6.707], [10.276, 4.592, 13.818], [5.492, 5.781, 6.341], [1.964, 9.177, 6.578], [7.068, 9.772, 10.473], [8.684, 9.149, 12.448], [1.657, 3.068, 8.343], [7.347, 8.009, 8.267], [4.144, 2.488, 13.014], [5.89, 7.361, 10.901], [6.373, 9.893, 6.548], [4.795, 5.612, 12.367], [3.569, 3.349, 11.737], [9.306, 7.94, 11.489], [0.985, 2.749, 5.329], [1.237, 5.369, 5.456], [8.943, 1.904, 9.87], [6.233, 7.219, 6.075], [6.572, 4.59, 6.015], [0.334, 4.105, 6.026], [6.511, 6.759, 13.596], [6.465, 5.679, 15.89], [2.755, 8.475, 21.927], [0.992, 3.541, 23.742], [4.504, 7.361, 22.214], [6.249, 5.955, 21.728], [0.951, 1.751, 19.996], [2.229, 1.41, 17.101], [8.008, 0.734, 23.679], [6.271, 1.318, 19.357], [4.5, 3.545, 23.74], [0.998, 0.732, 23.685], [4.498, 2.11, 22.215], [7.946, 7.358, 20.098], [1.004, 7.358, 22.22], [9.778, 7.502, 19.326], [7.996, 3.544, 23.738], [2.183, 9.923, 18.808], [9.198, 6.063, 17.937], [2.689, 3.532, 18.835], [5.305, 8.355, 15.4], [9.746, 4.694, 23.315], [1.019, 5.024, 16.308], [4.688, 4.222, 18.99], [2.742, 0.698, 21.73], [9.744, 0.815, 19.581], [6.856, 7.96, 17.294], [8.708, 1.124, 16.076], [2.746, 4.693, 23.315], [2.772, 1.45, 19.183], [6.248, 3.226, 21.92], [5.818, 9.941, 16.952], [4.496, 5.985, 23.681], [0.994, 2.108, 22.213], [4.51, 8.793, 23.742], [1.188, 10.124, 16.943], [4.513, 2.282, 20.09], [6.249, 4.695, 23.309], [8.003, 8.794, 23.74], [6.254, 8.478, 21.918], [6.19, 7.836, 19.348], [3.109, 6.222, 17.974], [9.747, 5.954, 21.734], [2.728, 7.949, 19.067], [3.867, 5.994, 15.039], [9.757, 9.946, 23.311], [9.757, 8.476, 21.927], [10.27, 9.916, 15.456], [4.629, 1.046, 17.96], [9.582, 9.422, 19.201], [1.008, 8.791, 23.747], [1.029, 7.175, 14.16], [7.289, 7.851, 15.259], [4.786, 6.744, 16.739], [7.999, 2.11, 22.209], [6.257, 9.943, 23.31], [6.136, 9.798, 19.186], [4.363, 7.551, 20.14], [6.251, 0.701, 21.728], [7.995, 5.986, 23.687], [8.004, 7.361, 22.214], [4.5, 0.734, 23.684], [2.745, 3.222, 21.93], [9.752, 0.701, 21.724], [2.74, 5.95, 21.732], [5.738, 5.914, 18.472], [7.552, 9.816, 15.484], [4.34, 8.475, 17.742], [10.113, 0.937, 17.522], [0.998, 5.983, 23.692], [2.755, 9.944, 23.316], [6.376, 3.353, 18.6], [9.746, 3.228, 21.922], [3.935, 2.039, 16.236], [3.984, 0.921, 12.867], [8.158, 3.083, 16.437], [7.234, 0.829, 17.53], [4.243, 4.043, 16.979], [2.215, 5.559, 12.347], [2.423, 9.522, 15.342], [4.178, 9.79, 14.032], [9.568, 2.015, 14.457], [0.915, 9.164, 14.285], [0.752, 7.979, 17.497], [10.499, 6.458, 16.676], [7.573, 4.594, 17.385], [2.373, 4.602, 17.348], [1.096, 7.325, 20.077], [2.788, 6.622, 13.692], [4.928, 0.511, 15.441], [8.111, 1.822, 20.032], [9.275, 6.741, 15.152], [5.458, 4.928, 14.261]]}, "run_times": ["melt and quench of 2 cells with the learned potential PET-MAD, 64 runs (164 atoms): 2,582 to 6,351 s each on 4 vCPUs (AMD EPYC, Intel Xeon).", "r²SCAN relaxation, 127 runs (164 atoms): 113 to 1,102 s each on 16 vCPUs (AMD EPYC, Intel Xeon).", "HSE06 single point, 4 runs (164 atoms): 692 to 893 s each on 16 vCPUs (AMD EPYC, Intel Xeon)."]}